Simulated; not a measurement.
{"formula": "TaMn2B4", "space_group": "Immm", "property": "relaxed structure and formation energy", "method": {"name": "r²SCAN", "program": "dft", "known_error": "On magnetic metals in our tests, it missed measured formation enthalpies by 0.08 eV per atom and volumes by 2% on average."}, "notes": ["A learned potential took the relaxation's first steps, and DFT finished it. No distortion of lower symmetry was looked for, except any that an order of spins or orbitals brings, so the crystal may be unstable against one.", "The values with spin–orbit coupling rest on a further run, with no atom moved and the spins started along c. All the others leave it out.", "The hull is built from a list of measured and predicted phases of these elements, in the same method. Most of those were relaxed by a learned potential and then loosely by DFT, which in a few left the potential's cell as it was.", "In our tests the cohesive energies of 22 transition metals missed by 0.4 eV per atom on average, and a compound carries its elements' errors in proportion.", "The states at the Fermi level are averaged over about 0.1 eV.", "A label such as B1 counts that element's sites, in the structure's order.", "The formation energy is relative to bcc Ta, antiferromagnetic δ-Mn (lower in r²SCAN than its usual form) and α-rhombohedral B.", "Our list of phases has no other structure of this formula, so none was compared.", "r²SCAN can give a metal moments that are too large, or that the real one lacks, and can choose the wrong order."], "values": {"formation_energy_eV_per_atom": -0.599, "energy_above_hull_meV_per_atom": 0, "cohesive_energy_eV_per_atom": 6.2, "band_gap_eV": 0.0, "states_at_fermi_level_per_eV_per_atom": 0.24, "unenhanced_sommerfeld_coefficient_mJ_per_K2_per_mol_of_atoms": 0.57, "density_g_per_cm3": 8.99, "volume_Å3_per_atom": 8.81, "magnetic_order": "ferromagnetic", "kind_of_order_is_decided_in_this_method": true, "net_moment_μB_per_formula_unit": 4.64, "formation_energy_with_spin_orbit_eV_per_atom": -0.597, "band_gap_with_spin_orbit_eV": 0.0, "states_at_fermi_level_with_spin_orbit_per_eV_per_atom": 0.24, "dimensions_of_bonding": 3, "is_polar": false, "nearest_neighbours_Å": {"B–B": 1.79, "Mn–B": 2.16, "Ta–B": 2.37}, "neighbours": {"Ta": "12 B (8 at 2.37 and 4 at 2.45 Å), 4 Mn at 2.86 Å and 4 Ta (2 at 3.02 and 2 at 3.16 Å)", "Mn": "7 B (1 at 2.16, 2 at 2.18 and 4 at 2.25 Å), 6 Mn (4 at 2.72 and 2 at 3.02 Å) and 2 Ta at 2.86 Å", "B1": "3 B (2 at 1.79 and 1 at 1.84 Å), 2 Mn at 2.18 Å and 4 Ta at 2.37 Å", "B2": "2 B at 1.79 Å (115° apart), 5 Mn (1 at 2.16 and 4 at 2.25 Å) and 2 Ta at 2.45 Å"}, "lowest_mixture_of_other_formulas": [{"formula": "MnB", "space_group": "Pnma", "share_of_atoms": 0.571, "formation_energy_eV_per_atom": -0.468, "structure_is_from": "the Materials Project"}, {"formula": "Ta5B12", "space_group": "R-3m", "share_of_atoms": 0.304, "formation_energy_eV_per_atom": -0.711, "structure_is_from": "our own calculations"}, {"formula": "Ta3B4", "space_group": "Immm", "share_of_atoms": 0.125, "formation_energy_eV_per_atom": -0.827, "structure_is_from": "the Materials Project"}], "energy_above_that_mixture_meV_per_atom": -13}, "structure": {"cell": {"a": 3.022, "b": 3.158, "c": 12.926}, "sites": [["Ta", "2a", 0, 0, 0], ["Mn", "4j", 0.5, 0, 0.1877], ["B", "4i", 0, 0, 0.4289], ["B", "4j", 0.5, 0, 0.3549]], "relaxed_in": "r²SCAN", "before_relaxation": {"source": "a calculated one from the Materials Project", "space_group": "Immm", "cell": {"a": 3.024, "b": 3.165, "c": 12.937}, "sites": [["Ta", "2a", 0, 0, 0], ["Mn", "4j", 0.5, 0, 0.1877], ["B", "4i", 0, 0, 0.4289], ["B", "4j", 0.5, 0, 0.355]]}}, "notes_on_the_results": {"notes": ["The relaxed crystal is itself among the listed phases, one from the Materials Project, and the Materials Project or the COD lists a sample in its space group.", "Its electrons could fill whole bands, but these overlap the next by at least 1.19 eV."]}, "run_times": {"relaxation_and_ground_state": ["r²SCAN single point, 10 runs (7 atoms): from 8 s (675 k-points, light settings) to 36 s (675 k-points, spin-polarised, light settings) on 4 vCPUs, summing to 3.2 min.", "r²SCAN single point, 15 runs (spin-polarised): from 6 s (14 atoms, 400 k-points, light settings) to 59 s (28 atoms, 400 k-points, light settings) on 16 vCPUs (AMD EPYC), summing to 4.7 min.", "r²SCAN relaxation, 3 runs (spin-polarised): from 33 s (14 atoms, 288 k-points, 7 steps) to 62 s (7 atoms, 576 k-points, 8 steps) on 16 vCPUs (AMD EPYC), summing to 2.3 min.", "r²SCAN single point with band energies (7 atoms, 1,600 k-points, bands at 571 k-points, spin-polarised): 35 s on 16 vCPUs (AMD EPYC).", "r²SCAN single point with density of states (7 atoms, 405 k-points, 3,240-point k-mesh for the density of states, spin-polarised): 18 s on 16 vCPUs (AMD EPYC).", "r²SCAN+SOC single point with density of states (7 atoms, 405 k-points, 3,240-point k-mesh for the density of states): 76 s on 16 vCPUs (AMD EPYC).", "Together these used 2.6 vCPU-hours."]}}